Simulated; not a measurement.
{"material": "amorphous Sb₂₅Si₂₀Ge₁₃Se₄₂", "family": "selector and phase-change alloys", "design": {"base": "Se", "second": "Ge", "second_percent": 13, "third": "Sb", "third_percent": 25, "fourth": "Si", "fourth_percent": 20}, "nominal_atomic_percent": {"Ge": 13.0, "Sb": 25.0, "Se": 42.0, "Si": 20.0}, "method": "One cell of this glass, which learned potentials quenched from the melt and DFT then relaxed. One cell's values scatter about the glass's. The melts were cooled under a load, which was chosen to bring six trial glasses near their measured densities. So fast a quench leaves more disorder than a real glass has, and the composition may really crystallise or unmix. VASP then calculated the cells in r²SCAN+rVV10 at one k-point, without spin. A learned potential proposes how the ions follow a strain or a field, and directions in which it slides are pinned. That can leave one cell's modulus a fifth too high. The moduli are Voigt's averages, an upper bound. Neighbours are counted within 0.4 Å of the sum of their covalent radii but not across four-membered rings, and their means are over the atoms. The mean bond length averages each kind of bond's median. The formation energy is from the elements' crystals and molecules, with no correction. The electrons' responses are plain r²SCAN's. The spectrum is of independent electrons on a finer mesh, with the empty bands raised by HSE06's shift. Tauc's line is fitted where α is 100,000 to 400,000 per cm. The index is at 1550 nm, from that spectrum alone. The index leaves out the defects' absorption, below the Tauc gap or under 0.25 eV in r²SCAN. A nearly gapless cell's index can be a fifth from the others'.", "check_against_measurements": {"summary": "Against measurements on chalcogenide films and glasses, this method's mean error, and its root-mean-square error in a change, were: density 3% low and 4% (32 cases, and 1 with no value); Young's modulus 14% low and 20% (32 cases); index 7% high and 11% (18 cases); dielectric constant κ 4% high and 24% (8 cases, and 2 with no value); Tauc gap 22% low and 29% (27 cases). Over amorphous materials of all sorts, they were 1% high and 2% for 50 bond lengths, and 1% high and 13% for 53 coordination numbers. Between like materials the Tauc gap did no better than predicting no change. There were too few cases to judge dielectric constant κ. No formation energy or thermal conductivity was compared.", "properties": {"density": {"bar": "met", "least_change_taken_as_resolved": "10%"}, "Young's modulus": {"bar": "missed, with an error in a change of 20%, against a bar of 13% and 44% for predicting no change", "least_change_taken_as_resolved": "22%"}, "refractive index": {"bar": "missed, with an error in a change of 11%, against a bar of 3.5% and 22% for predicting no change", "least_change_taken_as_resolved": "13%"}, "mean bond length": {"bar": "missed, with an error in a change of 2.7% among films, against a bar of 2% and 22% for predicting no change", "least_change_taken_as_resolved": "4%"}, "mean coordination number": {"bar": "missed, with an error in a change of 13% (15% among films), against a bar of 10% and 69% for predicting no change", "least_change_taken_as_resolved": "17%"}}, "failed": {"Tauc gap, between like materials": "an error in a change of 29%, against a bar of 9% and 24% for predicting no change"}}, "atoms_in_the_cell": {"Ge": 13, "Sb": 24, "Se": 41, "Si": 20}, "density_g_per_cm3": 4.484, "youngs_modulus_gpa": 26.623, "mean_coordination": 2.939, "mean_bond_length_angstrom": 2.516, "formation_energy_ev_per_atom": -0.132, "static_dielectric_constant": 17.508, "refractive_index": 3.605, "tauc_gap_ev": 0.78, "bulk_modulus_gpa": 18.44, "shear_modulus_gpa": 10.57, "electronic_dielectric_constant": 11.149, "hse06_gap_between_levels_at_gamma_ev": 0.772, "failures": [], "structure_from_the_learned_potential": {"cubic_cell_side_angstrom": 14.154, "positions_angstrom": {"Ge": [[7.366, 6.848, 9.27], [11.391, 13.922, 9.666], [11.64, 13.789, 7.197], [6.116, 1.845, 11.597], [11.071, 12.661, 1.219], [12.49, 6.628, 6.34], [12.269, 7.822, 12.411], [5.059, 10.271, 8.933], [8.032, 0.269, 14.073], [1.424, 12.513, 5.742], [13.888, 11.656, 8.444], [6.932, 9.391, 11.926], [1.52, 10.05, 8.473]], "Sb": [[12.936, 4.223, 5.277], [0.213, 10.282, 4.524], [4.178, 6.909, 11.25], [10.463, 11.787, 10.901], [11.537, 3.152, 7.648], [6.441, 6.992, 13.122], [7.478, 4.974, 11.21], [4.922, 7.623, 8.567], [2.758, 13.254, 11.644], [14.037, 0.706, 6.31], [4.095, 10.659, 11.435], [11.215, 9.878, 13.782], [0.501, 8.255, 6.691], [1.295, 3.46, 6.505], [8.781, 5.882, 7.2], [9.025, 8.55, 10.403], [9.454, 10.547, 8.392], [2.995, 0.263, 9.007], [1.364, 6.997, 10.622], [11.234, 5.934, 8.601], [13.667, 9.77, 1.379], [12.135, 11.276, 6.564], [12.421, 7.342, 2.285], [11.249, 8.37, 4.738]], "Se": [[3.055, 1.268, 0.963], [5.601, 4.869, 5.662], [3.935, 6.343, 2.62], [12.543, 12.721, 3.247], [9.372, 14.076, 6.484], [0.066, 4.794, 13.714], [0.37, 6.089, 3.175], [9.09, 11.233, 3.223], [8.867, 2.973, 4.478], [11.658, 2.333, 12.978], [3.703, 3.077, 12.013], [0.657, 3.705, 9.698], [0.338, 10.91, 11.979], [8.004, 6.295, 3.126], [4.229, 3.908, 8.638], [7.676, 11.043, 13.627], [5.787, 3.362, 2.501], [2.41, 3.16, 4.06], [7.24, 2.58, 13.572], [6.732, 13.43, 9.168], [13.419, 0.614, 10.51], [10.859, 5.902, 12.232], [9.882, 0.745, 1.831], [5.289, 13.714, 12.481], [12.618, 8.502, 10.069], [7.55, 8.858, 5.94], [1.408, 8.31, 0.219], [12.989, 13.334, 13.927], [6.357, 12.105, 5.756], [9.68, 1.381, 10.129], [7.252, 2.555, 7.828], [9.518, 8.309, 0.936], [3.366, 10.908, 7.292], [10.939, 4.345, 1.549], [3.193, 11.964, 0.827], [2.549, 9.458, 3.504], [2.909, 13.577, 4.144], [2.489, 6.752, 6.059], [6.441, 13.814, 1.818], [13.504, 1.962, 2.181], [6.109, 9.63, 2.588]], "Si": [[7.244, 10.492, 4.377], [11.954, 4.496, 13.634], [6.973, 11.485, 7.97], [8.91, 7.251, 4.987], [0.447, 13.963, 8.714], [0.283, 6.946, 12.976], [1.823, 9.543, 10.801], [2.233, 7.258, 3.805], [2.081, 13.609, 2.022], [2.617, 2.741, 9.86], [9.088, 3.364, 6.708], [11.491, 2.177, 1.094], [13.864, 13.874, 1.79], [8.376, 0.683, 8.405], [8.086, 10.055, 1.481], [4.605, 13.778, 0.552], [12.824, 10.799, 10.387], [4.926, 4.546, 10.696], [7.117, 4.37, 4.02], [4.244, 4.42, 3.822]]}}, "structure_relaxed_by_dft": {"cubic_cell_side_angstrom": 14.16, "positions_angstrom": {"Ge": [[7.272, 6.785, 9.28], [11.443, 13.887, 9.586], [11.738, 13.819, 7.117], [6.05, 1.871, 11.565], [11.163, 12.586, 1.319], [12.469, 6.752, 6.414], [12.326, 7.785, 12.339], [5.107, 10.304, 9.025], [8.031, 0.229, 14.02], [1.601, 12.632, 5.765], [14.004, 11.656, 8.414], [6.932, 9.352, 11.916], [1.576, 9.97, 8.473]], "Sb": [[12.869, 4.36, 5.277], [0.155, 10.67, 4.439], [4.269, 6.964, 11.529], [10.428, 11.696, 10.707], [11.525, 3.159, 7.606], [6.686, 6.886, 13.2], [7.505, 4.88, 11.174], [4.819, 7.66, 8.764], [2.713, 13.366, 11.633], [14.102, 0.762, 6.263], [4.035, 10.767, 11.47], [11.176, 9.803, 13.691], [0.491, 8.383, 6.574], [1.221, 3.559, 6.482], [8.723, 5.85, 7.2], [9.034, 8.404, 10.379], [9.458, 10.318, 8.28], [3.059, 0.363, 8.989], [1.514, 7.014, 10.747], [11.175, 5.913, 8.62], [13.551, 9.707, 1.389], [12.222, 11.264, 6.533], [12.3, 7.31, 2.365], [11.167, 8.457, 4.781]], "Se": [[3.09, 1.339, 0.966], [5.554, 4.833, 5.643], [3.873, 6.347, 2.607], [12.546, 12.94, 3.403], [9.428, 14.087, 6.471], [0.08, 4.794, 13.802], [0.313, 6.194, 3.279], [9.067, 11.173, 3.231], [8.772, 2.877, 4.471], [11.777, 2.264, 12.971], [3.628, 3.086, 12.032], [0.56, 3.72, 9.731], [0.222, 10.853, 12.048], [8.038, 6.227, 3.111], [4.176, 4.087, 8.699], [7.823, 11.069, 13.588], [5.726, 3.376, 2.452], [2.358, 3.145, 4.069], [7.244, 2.581, 13.532], [6.892, 13.309, 9.242], [13.491, 0.516, 10.511], [10.899, 5.864, 12.21], [9.882, 0.655, 1.773], [5.264, 13.736, 12.467], [12.734, 8.46, 9.962], [7.34, 8.748, 5.869], [1.366, 8.325, 0.306], [13.095, 13.31, 14.048], [6.354, 12.07, 5.771], [9.747, 1.357, 10.128], [7.245, 2.509, 7.871], [9.489, 8.251, 0.886], [3.447, 10.836, 7.309], [10.825, 4.286, 1.46], [3.139, 12.038, 0.818], [2.604, 9.539, 3.58], [3.119, 13.615, 4.137], [2.443, 6.754, 6.086], [6.458, 13.807, 1.773], [13.472, 2.047, 2.214], [6.077, 9.648, 2.489]], "Si": [[7.177, 10.448, 4.344], [11.982, 4.448, 13.618], [7.032, 11.409, 7.952], [8.86, 7.241, 4.985], [0.514, 13.982, 8.654], [0.301, 6.934, 13.046], [1.797, 9.592, 10.845], [2.239, 7.362, 3.837], [2.142, 13.708, 2.096], [2.559, 2.817, 9.86], [9.051, 3.323, 6.692], [11.475, 2.137, 1.069], [13.922, 13.973, 1.885], [8.432, 0.648, 8.413], [8.085, 10.05, 1.428], [4.601, 13.819, 0.54], [12.845, 10.759, 10.311], [4.904, 4.598, 10.782], [7.067, 4.335, 4.005], [4.18, 4.428, 3.793]]}}, "run_times": ["melt and quench on a learned NEP in LAMMPS, and an anneal on PET-MAD-S 1.6, 6 runs (98 to 102 atoms): 1,094 to 1,561 s each on 4 vCPUs (AMD EPYC).", "r²SCAN+rVV10 relaxation in VASP, 6 runs (98 to 102 atoms): 448 to 1,205 s each on 16 vCPUs (AMD EPYC).", "r²SCAN response to a field in VASP, 2 runs (98 to 102 atoms): 2,092 to 2,241 s each on 16 vCPUs (AMD EPYC).", "r²SCAN+rVV10 force constants in VASP, 2 runs (98 to 102 atoms): 526 to 634 s each on 16 vCPUs (AMD EPYC).", "r²SCAN+rVV10 elastic constants in VASP, 6 runs (98 to 102 atoms): 672 to 1,358 s each on 16 vCPUs (AMD EPYC).", "HSE06 levels in VASP, 4 runs (98 to 102 atoms): 172 to 219 s each on 16 vCPUs (AMD EPYC).", "r²SCAN optical spectrum in VASP, 4 runs (98 to 102 atoms): 435 to 1,052 s each on 16 vCPUs (AMD EPYC).", "r²SCAN response to a field in VASP, with no result, 2 runs: 93 to 17,634 s each on 16 vCPUs (AMD EPYC)."]}